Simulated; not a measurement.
{"formula": "K2U3Te4O18", "space_group": "P-1", "property": "relaxed structure and formation energy", "method": {"name": "r²SCAN", "program": "dft", "known_error": "On compounds of Pa to Cm in our tests, with or without rVV10, it missed over 50 measured formation enthalpies by 0.07 to 0.08 eV per atom and 147 volumes by 2.2% on average."}, "notes": ["A learned potential took the relaxation's first steps, and DFT finished it. No distortion of lower symmetry was looked for, except any that an order of spins or orbitals brings, so the crystal may be unstable against one.", "The values with spin–orbit coupling rest on a further run, with no atom moved. All the others leave it out. With Pa to Cm we haven't tested the coupling's effect on the formation energy against measurement, and it can differ much between functionals and between programs.", "The hull is built from a list of measured and predicted phases of these elements, in the same method. Most of those were relaxed by a learned potential and then loosely by DFT, which in a few left the potential's cell as it was.", "In our tests the cohesive energies of Th to Cm missed by up to 1 eV per atom.", "A label such as U1 counts that element's sites, in the structure's order.", "The measured crystal that matches it was made under high pressure, and may be only metastable at normal pressure.", "The formation energy is relative to bcc K, α-U, trigonal Te and O₂ molecules.", "Our list of phases has no other structure of this formula, so none was compared.", "Uranium has no stable isotope, so this crystal is radioactive.", "Where empty 5f levels set the gap, that in r²SCAN can be far narrower than a hybrid functional's, and we haven't tested it against measurement.", "With spin–orbit coupling a gap in r²SCAN is usually too narrow, so it needn't be nearer the real one than the gap without."], "values": {"formation_energy_eV_per_atom": -2.245, "energy_above_hull_meV_per_atom": 0, "cohesive_energy_eV_per_atom": 5.15, "band_gap_eV": 2.22, "gap_is_direct": true, "least_direct_gap_eV": 2.22, "density_g_per_cm3": 6.1, "volume_Å3_per_atom": 16.03, "magnetic_order": "none", "formation_energy_with_spin_orbit_eV_per_atom": -2.252, "band_gap_with_spin_orbit_eV": 1.85, "least_direct_gap_with_spin_orbit_eV": 1.89, "dimensions_of_bonding": 3, "is_polar": false, "nearest_neighbours_Å": {"U–O": 1.82, "Te–O": 1.85, "K–O": 2.7}, "neighbours": {"K": "8 O at 2.70 to 3.18 Å [1 more O at 3.63 Å]", "U1": "6 O (2 at 1.83, 2 at 2.20 and 2 at 2.41 Å, the nearest two 180° apart) [2 more O at 3.20 Å]", "U2": "7 O (2 at 1.82 and 5 at 2.29 to 2.40 Å, the nearest two 177° apart) [distorted UO₇ pentagonal bipyramid]", "Te1": "4 O at 1.85 to 2.15 Å", "Te2": "3 O (2 at 1.88 and 1 at 1.90 Å) [TeO₃ trigonal pyramid]", "O1": "3 U (1 at 2.20, 1 at 2.29 and 1 at 2.33 Å) and 1 K at 3.18 Å", "O2": "1 U at 1.82 Å and 1 K at 2.76 Å", "O3": "2 Te at 1.90 and 2.10 Å (134° apart)", "O4": "1 Te at 1.89 Å and 2 U at 2.40 and 2.41 Å", "O5": "1 Te at 1.85 Å, 1 U at 2.30 Å and 1 K at 2.91 Å", "O6 and O8": "1 U at 1.82 to 1.83 Å and 2 K at 2.70 to 2.88 Å", "O7": "1 Te at 1.88 Å and 1 U at 2.37 Å", "O9": "2 Te at 1.88 and 2.15 Å (134° apart) and 1 K at 2.80 Å"}, "shortest_distances_of_other_pairs_Å": {"U–U": 3.78, "K–U": 3.91}, "lowest_mixture_of_other_formulas": [{"formula": "K2U3O8(TeO3)2", "space_group": "P-1", "share_of_atoms": 0.778, "formation_energy_eV_per_atom": -2.566, "structure_is_from": "the Materials Project"}, {"formula": "TeO2", "space_group": "P4_32_12", "share_of_atoms": 0.222, "formation_energy_eV_per_atom": -1.056, "structure_is_from": "the Materials Project"}], "energy_above_that_mixture_meV_per_atom": -15}, "structure": {"cell": {"a": 6.879, "b": 7.032, "c": 9.505, "alpha": 73.39, "beta": 80.78, "gamma": 81.97}, "sites": [["K", "2i", 0.4296, 0.2122, 0.1344], ["U", "1a", 0, 0, 0], ["U", "2i", 0.1269, 0.5413, 0.8037], ["Te", "2i", 0.2021, 0.1206, 0.5982], ["Te", "2i", 0.3279, 0.6949, 0.3739], ["O", "2i", 0.0097, 0.3045, 0.0166], ["O", "2i", 0.1071, 0.399, 0.2738], ["O", "2i", 0.104, 0.8785, 0.4001], ["O", "2i", 0.1343, 0.2149, 0.769], ["O", "2i", 0.2171, 0.8605, 0.7174], ["O", "2i", 0.2494, 0.9332, 0.0543], ["O", "2i", 0.3031, 0.5329, 0.5694], ["O", "2i", 0.3662, 0.477, 0.8733], ["O", "2i", 0.4899, 0.887, 0.3797]], "relaxed_in": "r²SCAN", "before_relaxation": {"source": "a measured one from the Crystallography Open Database", "space_group": "P-1", "cell": {"a": 6.846, "b": 7.027, "c": 9.404, "alpha": 73.58, "beta": 81.1, "gamma": 81.76}, "sites": [["K", "2i", 0.4313, 0.2122, 0.1365], ["U", "1a", 0, 0, 0], ["U", "2i", 0.1254, 0.5401, 0.804], ["Te", "2i", 0.1983, 0.1172, 0.5979], ["Te", "2i", 0.33, 0.6958, 0.3744], ["O", "2i", 0.006, 0.305, 0.0163], ["O", "2i", 0.1079, 0.3986, 0.277], ["O", "2i", 0.1083, 0.8815, 0.4016], ["O", "2i", 0.1302, 0.2182, 0.766], ["O", "2i", 0.2131, 0.8615, 0.7223], ["O", "2i", 0.2482, 0.933, 0.0552], ["O", "2i", 0.3073, 0.5341, 0.5714], ["O", "2i", 0.3664, 0.4753, 0.8731], ["O", "2i", 0.4903, 0.8838, 0.3807]]}}, "measured": ["Measured at an unlisted temperature: a = 6.846 Å, b = 7.027 Å, c = 9.404 Å, α = 73.58°, β = 81.10° and γ = 81.76° (Xiao et al., Dalton transactions, 2016; COD 7040388). That crystal was made under high pressure. The relaxed volume is 1.5% larger. In the measured cell, the relaxed fractional coordinates put every atom within 0.06 Å of its measured place."], "notes_on_the_results": {"notes": ["Through its 6 O, U1 shares edges with 2 U, and corners with 2 U (U–O–U 132°) and 2 Te. Through its 7 O, U2 shares edges with 2 U, and corners with 1 U and 3 Te. Through its 4 O, Te1 shares corners with 3 U and 2 Te (Te–O–Te 134°). Through its 3 O, Te2 shares corners with 1 U and 2 Te (Te–O–Te 134°). That count leaves out K.", "No moments survive from a start with parallel spins.", "The band gap is direct, at Γ. The conduction bands are as low at the zone-boundary point k = (0.5, 0, 0), to within 0.01 eV. Here k is in the reciprocal axes of the conventional cell."]}, "run_times": {"relaxation_and_ground_state": ["The learned potential PET-OMat, first guess at the structure, which DFT may not use (27 atoms): 12 s on 4 vCPUs (AMD EPYC).", "r²SCAN single point, 2 runs (27 atoms): 34 s (24 k-points, spin-polarised) and 43 s (96 k-points) on 16 vCPUs (AMD EPYC).", "r²SCAN single point (27 atoms, 18 k-points): 38 s on 4 vCPUs (AMD EPYC).", "r²SCAN relaxation (27 atoms, 24 k-points, 10 steps): 2.4 min on 16 vCPUs (AMD EPYC).", "r²SCAN single point with band energies, 2 runs (27 atoms, 24 k-points): 24 s (bands at 29 k-points) and 37 s (bands at 104 k-points) on 16 vCPUs (AMD EPYC).", "r²SCAN+SOC single point with band energies, 2 runs (27 atoms, 18 k-points): 2.0 min (bands at 12 k-points) and 43 min (with a search for the band edges over many further k-points) on 16 vCPUs (AMD EPYC).", "Together these used 13 vCPU-hours."]}}